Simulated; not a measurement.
{"formula": "Ca4GeP4", "space_group": "P4_2/nmc", "property": "lattice thermal conductivity", "of": {"temperature_K": 600}, "method": {"name": "the phonons' Boltzmann equation with three-phonon, four-phonon and isotope scattering, and wave-like tunnelling between branches, on forces from r²SCAN", "program": "The DFT code, phono3py 4.13 and FourPhonon 1.3, with our own scripts for the force constants", "known_error": "In our test of r²SCAN near 300 K on 7 crystals with such strongly damped phonons, it was typically a factor of 1.4 from the measured value, and mostly too low."}, "notes": ["The crystal is taken as perfectly ordered, and any mixing of its elements on one kind of site, as in a solid solution, would usually lower the conductivity, and greatly if their masses differ widely.", "The conductivity is a mean over directions, for the perfect lattice as it is at 0 K, whether or not that survives to this temperature.", "The force constants were fitted to the forces in 66 randomly displaced supercells, with Born charges found by perturbation theory with r²SCAN.", "The strongest bonds set the cubic forces' share, which says little of a loosely held atom.", "The carriers' medians are weighted by the heat that each mode carries, and that of the free path needn't be the product of the other two. These medians follow whichever modes still carry the heat, so more scattering can raise them.", "Branches are counted from the lowest at each wavevector.", "The phonons' mesh has 441 wavevectors, and a listed mode's share of the heat is that of all its equivalent wavevectors together. The modes nearest Γ also stand for the longer waves that the mesh misses, so their shares, and those of the lowest frequencies, depend on the mesh.", "Tunnelling between branches is in the conductivity, and is left out of the shares of the heat and of the medians.", "Wavevectors q are in the reciprocal axes of the conventional cell."], "caution": "Some of these results are doubtful; see the notes after them.", "structure": {"origin_choice": 2, "cell": {"a": 8.295, "c": 6.191}, "sites": [["Ca", "8g", 0.25, 0.0184, 0.5696], ["Ge", "2a", 0.75, 0.25, 0.75], ["P", "8g", 0.25, 0.517, 0.0369]], "relaxed_in": "r²SCAN", "starting_structure": "a calculated one from the Alexandria database"}, "values": {"conductivity_W_per_m_K": 2.0, "conductivity_by_axis_W_per_m_K": {"a": 2.1, "b": 2.1, "c": 1.8}, "isotopically_pure_conductivity_W_per_m_K": 2.0, "conductivity_in_100_nm_grains_W_per_m_K": 1.5, "conductivity_by_axis_within_one_100_nm_grain_W_per_m_K": {"a": 1.6, "b": 1.6, "c": 1.3}, "frequency_below_which_heat_is_carried_in_100_nm_grains_cm-1": {"50%": 60, "90%": 167}, "percent_of_heat_by_the_lowest_three_branches_in_100_nm_grains": 70, "lattice_thermal_diffusivity_mm2_per_s": 1.2, "isochoric_heat_capacity_MJ_per_m3_K": 1.71, "heat_carriers": {"median_free_path_nm": 24, "median_speed_km_per_s": 3.2, "median_lifetime_ps": 6.7, "percent_of_heat_capacity_that_carries_half_the_heat": 0.51}, "frequency_below_which_heat_is_carried_cm-1": {"50%": 49, "90%": 147}, "percent_of_heat_by_frequency_cm-1": {"0 to 20": 6, "20 to 40": 30, "40 to 60": 26, "60 to 80": 17, "80 to 100": 6, "100 to 120": 3, "120 to 140": 3, "140 to 160": 3, "160 to 180": 3, "180 to 200": 2, "over 200": 4}, "percent_of_heat_by_branch": {"1": 27, "2": 25, "3": 26, "4": 3, "5": 2, "6": 1, "7 to 54": 16}, "modes_that_carry_the_most_heat": [{"branch": 3, "at": "q = (1/7, 0, 1/9)", "equivalent_wavevectors": 8, "frequency_cm-1": 49, "speed_km_per_s": 5.8, "lifetime_ps": 12, "percent_of_heat": 7.2}, {"branch": 3, "at": "q = (1/7, 0, 0)", "equivalent_wavevectors": 4, "frequency_cm-1": 36, "speed_km_per_s": 6.1, "lifetime_ps": 16, "percent_of_heat": 6.0}, {"branch": 1, "at": "q = (1/7, 0, 0)", "equivalent_wavevectors": 4, "frequency_cm-1": 20, "speed_km_per_s": 3.4, "lifetime_ps": 49, "percent_of_heat": 5.6}, {"branch": 2, "at": "q = (1/7, 1/7, 1/9)", "equivalent_wavevectors": 8, "frequency_cm-1": 36, "speed_km_per_s": 3.5, "lifetime_ps": 20, "percent_of_heat": 3.8}, {"branch": 2, "at": "q = (1/7, 1/7, 0)", "equivalent_wavevectors": 4, "frequency_cm-1": 29, "speed_km_per_s": 3.5, "lifetime_ps": 28, "percent_of_heat": 2.9}, {"branch": 2, "at": "q = (0, 0, 1/9)", "equivalent_wavevectors": 2, "frequency_cm-1": 20, "speed_km_per_s": 3.3, "lifetime_ps": 50, "percent_of_heat": 2.9}, {"branch": 1, "at": "q = (0, 0, 1/9)", "equivalent_wavevectors": 2, "frequency_cm-1": 20, "speed_km_per_s": 3.3, "lifetime_ps": 50, "percent_of_heat": 2.9}, {"branch": 1, "at": "q = (1/7, 1/7, 0)", "equivalent_wavevectors": 4, "frequency_cm-1": 28, "speed_km_per_s": 3.2, "lifetime_ps": 30, "percent_of_heat": 2.6}], "heat_capacity_weighted_anharmonic_linewidth_percent_of_frequency": 4.5, "cubic_forces_at_classical_thermal_displacements_percent_of_harmonic": 27, "four_phonon_percent_of_heat_carrying_phonons_scattering": 10, "tunnelling_percent_of_conductivity": 18}, "ground_state": {"method": "r²SCAN", "program": "dft", "energy_above_hull_meV_per_atom": 26, "magnetic_order": "none"}, "notes_on_the_results": {"notes": ["The conductivity would be 9% higher without four-phonon scattering, and unchanged in the relaxation-time approximation.", "Our own correction for the longest sound waves, which phono3py's mesh samples poorly, gives 13% of the conductivity.", "The grains' walls are taken to scatter every phonon. The conductivity in grains includes 0.35 W/(m K) of tunnelling, which was calculated again with the walls' scattering added to the modes' widths. The values by axis within one grain include tunnelling.", "Tunnelling isn't calculated again for the mean values without four-phonon scattering and with one isotope of each element, but is held at 0.35 W/(m K).", "By the fitted force constants, the lowest optical mode at Γ is 98 cm⁻¹, moving the atoms mostly perpendicular to c, with 77% of its kinetic energy on Ca and 23% on P; and the lowest mode of the waves that double the cell, at X, is 66 cm⁻¹, moving the atoms mostly along c, with 43% of its kinetic energy on Ca, 33% on P and 24% on Ge. A mode can be low because its atoms are heavy, so these shares needn't show which atom is held most loosely.", "At 600 K its phonons are strongly damped. Heat then also shifts their frequencies, which is left out, and can change the value by a third or more.", "A separate calculation of its harmonic spectrum, by frozen waves, found no imaginary mode at its own wavevectors.", "The remaining notes are on the crystal's structure and ground state.", "The crystal lies 26 meV per atom above another structure of this formula, one built by analogy with a form of Ca₄SiP₄, in space group P-43n.", "In r²SCAN, a gap as narrow as this crystal's is often half the real one, or less."]}, "run_times": {"this_property": ["Drawing of randomly displaced supercells: 2 s on 4 vCPUs (AMD EPYC).", "r²SCAN single point, 70 runs: from 15 s (54 atoms, 12 k-points) to 1.8 min (90 atoms, 3×3×3 k-mesh) on 16 vCPUs (AMD EPYC), summing to 48 min.", "r²SCAN DFPT permittivity and Born charges with their ground state (18 atoms, 96 k-points, further k-points of its own for the field's response): 68 s on 16 vCPUs (AMD EPYC).", "phono3py and FourPhonon, phonon Boltzmann transport with three-phonon scattering and randomly sampled four-phonon processes, after a fit of force constants to given forces (18 atoms, 441 three-phonon q-points): 3.5 min on 16 vCPUs (AMD EPYC).", "Together these used 14 vCPU-hours."]}}